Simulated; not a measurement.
{"formula": "Nb12In3Ga", "space_group": "Pmmm", "property": "Bader charges", "method": {"name": "r²SCAN, with Bader's analysis of the density", "program": "our DFT code", "known_error": "In our tests on over 100 crystals, our DFT code's and VASP's mean charges of an element differed by 0.01 e in the median, and by about 0.3 e at most, in perchlorates, where our DFT code's match a calculation with all the electrons."}, "notes": ["Sites are numbered by element in the order of the structure's list, and are given only where an element's atoms differ by 0.05 e or more.", "A Bader charge is not an oxidation state: in a salt it's usually smaller, and in an alloy it also counts how the atoms share the space.", "Our own script averages the atoms' charges, and gives any maximum of the density on a bond between two like atoms of a non-metal or metalloid to those atoms.", "Electrons between the atoms, as in an electride, count as an atom's unless the density has a maximum there."], "values": {"mean_charges_e": {"Nb": 0.27, "In": -0.8, "Ga": -0.82}, "charges_of_unlike_sites_e": {"Nb1": 0.25, "Nb2": 0.26, "Nb3": 0.3, "Nb4": 0.24, "Nb5": 0.28}, "mean_basin_volumes_Å3": {"Nb": 17.8, "In": 20.7, "Ga": 17.6}}, "structure": {"cell": {"a": 5.268, "b": 5.288, "c": 10.525}, "sites": [["Nb", "2i", 0.2465, 0, 0], ["Nb", "2j", 0.2637, 0, 0.5], ["Nb", "2r", 0, 0.5, 0.1277], ["Nb", "2r", 0, 0.5, 0.3793], ["Nb", "4v", 0.5, 0.2533, 0.2588], ["In", "1f", 0.5, 0.5, 0], ["In", "2q", 0, 0, 0.2506], ["Ga", "1h", 0.5, 0.5, 0.5]], "relaxed_in": "r²SCAN", "starting_structure": "a calculated one from the Alexandria database"}, "ground_state": {"method": "r²SCAN", "program": "our DFT code", "energy_above_hull_meV_per_atom": 39, "magnetic_order": "none"}, "run_times": {"this_property": ["Our DFT code, r²SCAN single point with Bader charges (16 atoms, 294 k-points): 25 s on 16 vCPUs (Intel Xeon)."]}}